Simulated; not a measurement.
{"formula": "LiPb2BrCl4", "space_group": "C2/m", "property": "effective masses", "method": {"name": "r²SCAN+rVV10 without spin–orbit coupling or phonons, as the bare bands' conductivity masses, averaged over each edge's carriers at 300 K", "program": "The DFT code and BoltzTraP2 26.3.1", "known_error": "Without spin–orbit coupling, masses in compounds of Tl, Pb, Bi, Po or At can be far off, and in our tests on two lead chalcogenides were about four times the measured ones or more."}, "notes": ["A carrier's mass is the harmonic mean over directions.", "The distance to the next band is the least at one k-point, among the states within 0.1 eV of the edge.", "Spin–orbit coupling on its heavy atoms can change the masses markedly.", "Coordinates of k are in the reciprocal axes of the conventional cell.", "The remaining notes are on the crystal's structure and ground state.", "Without spin–orbit coupling, the gap in r²SCAN+rVV10 of a halide of Tl or Pb is typically about 10% too narrow.", "With spin–orbit coupling a gap in r²SCAN+rVV10 is usually too narrow, so it needn't be nearer the real one than the gap without."], "values": {"electron_mass_mₑ": 0.41, "electron_masses_by_direction_mₑ": {"along b": 0.31, "at 14° from [101]": 0.35, "at 7° from [10−1]": 0.78}, "electron_density_of_states_mass_mₑ": 0.42, "effective_density_of_conduction_states_at_300_K_per_cm3": 6.9e+18, "conduction_bottom_at": "zone-boundary point k = (1, 0, 0)", "distance_to_the_next_conduction_band_eV": 0.45, "hole_mass_mₑ": 1.1, "hole_masses_by_direction_mₑ": {"at 18° from [101]": 0.86, "along b": 1.0, "at 4° from [10−1]": 1.7}, "hole_density_of_states_mass_mₑ": 1.1, "effective_density_of_valence_states_at_300_K_per_cm3": 2.9e+19, "valence_top_at": "zone-boundary point k = (0, 0, 0.5)", "distance_to_the_next_valence_band_eV": 0.46}, "structure": {"cell": {"a": 12.341, "b": 4.041, "c": 8.676, "beta": 113.65}, "sites": [["Li", "2a", 0, 0, 0], ["Pb", "4i", 0.1886, 0, 0.7237], ["Br", "2d", 0, 0.5, 0.5], ["Cl", "4i", 0.1573, 0, 0.3024], ["Cl", "4i", 0.3799, 0, 0.0577]], "relaxed_in": "r²SCAN+rVV10", "starting_structure": "a calculated one from the Alexandria database"}, "ground_state": {"method": "r²SCAN+rVV10", "program": "dft", "energy_above_hull_meV_per_atom": 34, "magnetic_order": "none"}, "run_times": {"this_property": ["r²SCAN+rVV10 single point with band energies, 5 runs (8 atoms, 54 k-points): from 5 s (bands at 85 k-points) to 11 s (bands at 320 k-points) on 16 vCPUs, summing to 34 s.", "BoltzTraP2, band interpolation and Boltzmann transport (8 atoms, 4 bands, 594 irreducible k-points): 7 s on 4 vCPUs (Intel Xeon).", "Together these used 9.5 vCPU-minutes."]}}